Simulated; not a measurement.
{"formula": "Ba5PuN4H2", "space_group": "Amm2", "property": "band gap", "method": {"name": "HSE06, without phonons or spin–orbit coupling", "program": "dft", "known_error": "We have no test on such magnets, and in our tests on four magnetic dioxides of actinides HSE06 missed the measured gap by 0.3 eV on average."}, "notes": ["The least direct gap is taken within one spin.", "Spin–orbit coupling, which is left out, splits a partly filled f shell, and may change this gap markedly.", "The remaining notes are on the crystal's structure and ground state.", "A partly filled 5f shell has several states in r²SCAN, and a calculation can end in one that is up to 0.1 eV per atom above the lowest, with another gap and another ranking of the magnetic orders.", "r²SCAN puts the filled 5f levels of plutonium too high and the empty ones too low, so the real gap may be much wider than r²SCAN's.", "r²SCAN can choose the wrong magnetic order, or give one to a crystal that really has none."], "caution": "The crystal's structure or ground state is in some doubt; see the notes after the results.", "structure": {"cell": {"a": 7.964, "b": 10.868, "c": 6.491}, "sites": [["Ba", "2a", 0, 0, 0], ["Ba", "8f", 0.2815, 0.1791, 0.4764], ["Pu", "2b", 0.5, 0, 0.9979], ["N", "4c", 0.2771, 0, 0.1997], ["N", "4e", 0.5, 0.1643, 0.8], ["H", "4d", 0, 0.2119, 0.7473]], "relaxed_in": "r²SCAN", "starting_structure": "a calculated one from the Alexandria database"}, "values": {"band_gap_eV": 2.07, "gap_type": "between opposite spins", "valence_top_at": "Γ", "conduction_bottom_at": "Γ", "least_direct_gap_eV": 2.12, "least_direct_gap_at": "Γ", "band_gap_with_spin_orbit_eV": null}, "ground_state": {"method": "r²SCAN", "program": "dft", "energy_above_hull_meV_per_atom": 30, "band_gap_eV": 1.2, "band_gap_with_spin_orbit_eV": 1.04, "magnetic_order": "ferromagnetic"}, "notes_on_the_results": {"notes": ["The valence top is in the majority spin, and the conduction bottom in the other.", "HSE06 with spin–orbit coupling isn't set up here for magnets. The change that the coupling makes in r²SCAN would leave a gap of 1.92 eV, but what it does to this partly filled shell there needn't hold in HSE06.", "The remaining notes are on the crystal's structure and ground state.", "The ground state's moments on plutonium are the spins alone, without the orbital moments that spin–orbit coupling brings. The real moments on plutonium, and their order, may be quite different, or they may vanish."]}, "run_times": {"this_property": ["HSE06 single point with band energies, 2 runs (12 atoms, 36 k-points, bands at 5 k-points, spin-polarised): 4.5 to 5.0 min each on 16 vCPUs (Intel Xeon).", "PBEsol+U single point, 2 runs (12 atoms, 16 k-points, spin-polarised): 16 to 22 s each on 4 vCPUs (Intel Xeon).", "PBEsol+U search for the lowest filling of the orbitals (12 atoms, 16 k-points, spin-polarised, light settings): 2.5 min on 4 vCPUs (Intel Xeon).", "Together these used 2.7 vCPU-hours."]}}